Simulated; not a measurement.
{"material": "amorphous Nb₀.₇Y₀.₃O₁.₃₄N₀.₅₇ on Si", "family": "amorphous insulators on silicon, germanium and other cubic channels", "design": {"channel": "Si", "host": "Nb", "guest": "Y", "share": 0.3, "nitrogen": 0.3}, "what": "one periodic stack of amorphous Nb₀.₇Y₀.₃O₁.₃₄N₀.₅₇ and Si(001), with two interfaces", "formula": "Nb28Y12N28O62Si88", "method": "A stack is periodic, with two abrupt interfaces on Si(001), and has no native oxide, interlayer, hydrogen or fixed charge. The insulator has just enough extra anions to take the electrons of the faces' cut bonds. The insulator was melted and quenched between the faces by the learned potential PET-MAD, with every mass set to 25 u, under restraints that keep the channel whole, its back bonds free of anions, the anions apart and the film unpolarised. Then r²SCAN relaxed it for up to about eight steps at one k-point, with the channel's inner planes held, and lined up the two sides by the potentials at their atoms. The insulator's edges are medians over 6 cells of the glass alone, which PET-MAD quenched and r²SCAN relaxed. They are from PBE0 with 1/ε∞ of exact exchange, in one snapshot of PET-MAD's zero-point and 300 K vibrations. The channel's edges are HSE06's at r²SCAN's lattice, with the valence edge raised as spin–orbit coupling raises r²SCAN's. The code is our DFT code, but for the channel's lattice and spin–orbit shift and the glass's ε∞, which are VASP's.", "check_against_measurements": {"summary": "This method failed its check, against internal photoemission from one group on 12 channels and photoemission from seven groups on silicon. Between channels, a change in the insulator's conduction edge over the channel's valence edge was 0.68 eV off (root mean square), where 0.5 was allowed and predicting no change gives 0.70. A change of insulator was 0.69 eV off for electrons, against 0.64, and 0.87 for holes, against 0.92. Without silica, both were about twice as far off as predicting no change. Against internal photoemission, the conduction edges of insulators other than silica lay 0.5 eV too low on silicon, on average, and 0.5 eV too high on germanium. Barriers for holes were 0.7 eV too high on average, and Al₂O₃'s and HfO₂'s on silicon 0.9 to 2.3 eV too high. Nine of the alloy channels weren't compared, SiGe among them. The channel's gap, which the barrier for electrons subtracts, is unchecked, as are the density, the permittivity and the bonds.", "properties": {}}, "caveats": ["The potential feels no long-range field, and it sets where the ions near the interface end up, and so the interface's dipole. Melting eight pairs again in r²SCAN moved their mean barriers by up to 0.7 eV, and the standard errors leave that out.", "A stack has a gap if r²SCAN gives it over 0.3 eV at its one k-point. The others are averaged in, and the mean is unsound if they are the majority.", "By our own rule, a cell is partly crystallised if its cations' strongest Bragg peak is over half a perfect crystal's. Glassy ones have 0.15 to 0.4 of it, and some lie between.", "The hybrid's gaps of these glasses can miss those of real films by about 2 eV either way. Silica's is 9.9 eV against a measured 8.9 (Afanas'ev and Stesmans, 2000)."], "this_stack": {"electron_barrier_ev": null, "hole_barrier_ev": null, "r2scan_gap_at_one_k_point_ev": 0.201}, "mean_of_all_stacks": {"electron_barrier_ev": null, "hole_barrier_ev": null, "percent_with_a_gap": 40.0}, "partly_crystallised": false, "strongest_bragg_peak_of_the_cations": 0.233, "mean_atom_of_the_channel_faces": {"bonds_to_insulator_anions": 1.938, "bonds_to_insulator_cations": 0.0, "bonds_along_the_face": 0.0, "share_with_under_four_bonds": 0.062}, "largest_force_left_ev_angstrom": 0.067, "quench_ps": 13.8, "structure_from_learned_potential": {"lattice_angstrom": [[10.88, 0.0, 0.0], [0.0, 10.88, 0.0], [0.0, 0.0, 32.136]], "sites_fractional": [["Si", 0.9794, 0.9599, 0.4299], ["Si", 0.2757, 0.2795, 0.424], ["Si", 0.0239, 0.5252, 0.4276], ["Si", 0.2342, 0.7279, 0.4201], ["Si", 0.5209, 0.0303, 0.4295], ["Si", 0.7399, 0.2292, 0.4236], ["Si", 0.501, 0.4727, 0.4197], ["Si", 0.7504, 0.7707, 0.4257], ["Si", 0.1243, 0.3793, 0.383], ["Si", 0.3737, 0.1242, 0.3843], ["Si", 0.12, 0.8689, 0.3811], ["Si", 0.3837, 0.6208, 0.3811], ["Si", 0.6333, 0.3632, 0.3775], ["Si", 0.8844, 0.1163, 0.3852], ["Si", 0.6184, 0.8835, 0.3828], ["Si", 0.8684, 0.6234, 0.3856], ["Si", 0.0012, 0.2484, 0.3411], ["Si", 0.2479, 0.9992, 0.3408], ["Si", 0.9931, 0.7458, 0.3394], ["Si", 0.2516, 0.4998, 0.339], ["Si", 0.4964, 0.2449, 0.3383], ["Si", 0.7518, 0.0018, 0.3401], ["Si", 0.5011, 0.7529, 0.3394], ["Si", 0.7523, 0.5006, 0.3392], ["Si", 0.125, 0.125, 0.2962], ["Si", 0.375, 0.375, 0.2962], ["Si", 0.125, 0.625, 0.2962], ["Si", 0.375, 0.875, 0.2962], ["Si", 0.625, 0.125, 0.2962], ["Si", 0.875, 0.375, 0.2962], ["Si", 0.625, 0.625, 0.2962], ["Si", 0.875, 0.875, 0.2962], ["Si", 0.0, 0.0, 0.2539], ["Si", 0.25, 0.25, 0.2539], ["Si", 0.0, 0.5, 0.2539], ["Si", 0.25, 0.75, 0.2539], ["Si", 0.5, 0.0, 0.2539], ["Si", 0.75, 0.25, 0.2539], ["Si", 0.5, 0.5, 0.2539], ["Si", 0.75, 0.75, 0.2539], ["Si", 0.125, 0.375, 0.2116], ["Si", 0.375, 0.125, 0.2116], ["Si", 0.125, 0.875, 0.2116], ["Si", 0.375, 0.625, 0.2116], ["Si", 0.625, 0.375, 0.2116], ["Si", 0.875, 0.125, 0.2116], ["Si", 0.625, 0.875, 0.2116], ["Si", 0.875, 0.625, 0.2116], ["Si", 0.0, 0.25, 0.1693], ["Si", 0.25, 0.0, 0.1693], ["Si", 0.0, 0.75, 0.1693], ["Si", 0.25, 0.5, 0.1693], ["Si", 0.5, 0.25, 0.1693], ["Si", 0.75, 0.0, 0.1693], ["Si", 0.5, 0.75, 0.1693], ["Si", 0.75, 0.5, 0.1693], ["Si", 0.125, 0.125, 0.127], ["Si", 0.375, 0.375, 0.127], ["Si", 0.125, 0.625, 0.127], ["Si", 0.375, 0.875, 0.127], ["Si", 0.625, 0.125, 0.127], ["Si", 0.875, 0.375, 0.127], ["Si", 0.625, 0.625, 0.127], ["Si", 0.875, 0.875, 0.127], ["Si", 0.9999, 0.9996, 0.0854], ["Si", 0.2487, 0.2542, 0.0836], ["Si", 0.9955, 0.5039, 0.0828], ["Si", 0.2454, 0.7529, 0.085], ["Si", 0.4995, 0.0037, 0.0842], ["Si", 0.7472, 0.2531, 0.0839], ["Si", 0.4947, 0.5036, 0.0856], ["Si", 0.7474, 0.7534, 0.0857], ["Si", 0.1217, 0.3794, 0.0405], ["Si", 0.3836, 0.1342, 0.0405], ["Si", 0.1162, 0.8682, 0.0412], ["Si", 0.3705, 0.6315, 0.0438], ["Si", 0.6166, 0.3795, 0.0427], ["Si", 0.8777, 0.127, 0.0442], ["Si", 0.6253, 0.8789, 0.0434], ["Si", 0.8672, 0.6336, 0.041], ["Si", 0.022, 0.2251, 0.0011], ["Si", 0.2164, 0.0346, 0.0121], ["Si", 0.9678, 0.7735, 0.9954], ["Si", 0.2627, 0.4951, 0.0003], ["Si", 0.4801, 0.2825, 0.9949], ["Si", 0.7701, 0.9866, 0.0028], ["Si", 0.5056, 0.7475, 0.0022], ["Si", 0.7068, 0.5375, 0.0035], ["N", 0.7028, 0.3831, 0.5999], ["O", 0.3054, 0.927, 0.854], ["O", 0.4495, 0.4444, 0.8435], ["Y", 0.684, 0.3973, 0.5107], ["Y", 0.0354, 0.7891, 0.798], ["Nb", 0.7838, 0.8585, 0.8509], ["Nb", 0.7618, 0.0722, 0.6959], ["O", 0.4911, 0.3389, 0.5251], ["N", 0.5839, 0.6416, 0.6309], ["O", 0.352, 0.1123, 0.6725], ["Y", 0.3956, 0.4558, 0.9152], ["Nb", 0.9184, 0.0985, 0.7808], ["N", 0.9873, 0.035, 0.5657], ["Nb", 0.5749, 0.6405, 0.8418], ["N", 0.3852, 0.3838, 0.4396], ["O", 0.6505, 0.9464, 0.6604], ["O", 0.7809, 0.4233, 0.7574], ["Nb", 0.138, 0.3203, 0.5944], ["Nb", 0.9492, 0.05, 0.6254], ["N", 0.7991, 0.1282, 0.6316], ["N", 0.3768, 0.9439, 0.7639], ["O", 0.4815, 0.3068, 0.6401], ["N", 0.3272, 0.6463, 0.6011], ["N", 0.3356, 0.1864, 0.8145], ["N", 0.456, 0.3108, 0.7347], ["Y", 0.8082, 0.3707, 0.8249], ["O", 0.1129, 0.6707, 0.659], ["N", 0.6978, 0.7115, 0.702], ["O", 0.0509, 0.5065, 0.7304], ["O", 0.3741, 0.3933, 0.9864], ["O", 0.4143, 0.893, 0.6233], ["O", 0.6897, 0.5229, 0.8482], ["Nb", 0.2419, 0.5613, 0.6413], ["N", 0.0129, 0.7496, 0.5597], ["Nb", 0.7241, 0.7959, 0.644], ["Nb", 0.0218, 0.7691, 0.6187], ["N", 0.1286, 0.1257, 0.9858], ["N", 0.6334, 0.1931, 0.6876], ["O", 0.5886, 0.5115, 0.4609], ["O", 0.6687, 0.9547, 0.7347], ["N", 0.2713, 0.4428, 0.788], ["N", 0.0317, 0.9907, 0.479], ["Nb", 0.6352, 0.2324, 0.623], ["Nb", 0.3623, 0.2842, 0.6839], ["O", 0.0183, 0.7101, 0.9544], ["Nb", 0.0289, 0.233, 0.6918], ["N", 0.7435, 0.272, 0.8922], ["O", 0.6523, 0.8247, 0.5896], ["O", 0.1056, 0.9947, 0.7948], ["Nb", 0.6356, 0.1419, 0.9177], ["Y", 0.0335, 0.5312, 0.5354], ["Nb", 0.4662, 0.7523, 0.5941], ["O", 0.2321, 0.5448, 0.954], ["N", 0.6027, 0.5909, 0.5465], ["O", 0.9836, 0.4809, 0.473], ["O", 0.6016, 0.6362, 0.9876], ["O", 0.4519, 0.7658, 0.7072], ["N", 0.8857, 0.8733, 0.6403], ["N", 0.9473, 0.0744, 0.6978], ["O", 0.7929, 0.9176, 0.5212], ["Y", 0.6169, 0.9714, 0.5391], ["Y", 0.8603, 0.545, 0.7074], ["O", 0.9248, 0.7661, 0.8607], ["O", 0.0351, 0.232, 0.7577], ["Nb", 0.2939, 0.5634, 0.8307], ["N", 0.5263, 0.2556, 0.9455], ["N", 0.4292, 0.6655, 0.8013], ["O", 0.7484, 0.4763, 0.9594], ["Y", 0.4816, 0.9711, 0.6969], ["O", 0.8417, 0.631, 0.6323], ["Nb", 0.7307, 0.547, 0.5917], ["O", 0.4432, 0.8185, 0.9639], ["Y", 0.1143, 0.1501, 0.5167], ["Y", 0.4479, 0.8571, 0.8988], ["Nb", 0.2767, 0.0198, 0.8074], ["O", 0.0957, 0.4964, 0.6043], ["O", 0.9314, 0.4667, 0.8905], ["O", 0.7776, 0.2885, 0.4677], ["O", 0.1203, 0.9086, 0.6273], ["O", 0.8323, 0.5214, 0.5452], ["O", 0.8676, 0.8832, 0.9854], ["Nb", 0.753, 0.8076, 0.7561], ["Y", 0.2628, 0.0362, 0.6082], ["O", 0.2474, 0.2062, 0.5701], ["O", 0.9452, 0.2839, 0.962], ["O", 0.6291, 0.7769, 0.8784], ["O", 0.1989, 0.2978, 0.7097], ["O", 0.6054, 0.2997, 0.7969], ["O", 0.7711, 0.9929, 0.8821], ["Nb", 0.6555, 0.3074, 0.738], ["N", 0.4796, 0.007, 0.4804], ["N", 0.0874, 0.1853, 0.6351], ["O", 0.2161, 0.4268, 0.5378], ["O", 0.6373, 0.4617, 0.6978], ["O", 0.6347, 0.1273, 0.4349], ["O", 0.902, 0.7083, 0.7523], ["O", 0.2633, 0.3806, 0.6387], ["O", 0.9004, 0.1819, 0.8276], ["Nb", 0.8411, 0.37, 0.9256], ["O", 0.1325, 0.6279, 0.4379], ["O", 0.8681, 0.8579, 0.4388], ["O", 0.3827, 0.5693, 0.4983], ["N", 0.7789, 0.1681, 0.7516], ["O", 0.9151, 0.3512, 0.6829], ["O", 0.4314, 0.6431, 0.8842], ["O", 0.5856, 0.1264, 0.5815], ["Nb", 0.5372, 0.6584, 0.5001], ["O", 0.0176, 0.3057, 0.5534], ["Y", 0.0776, 0.6048, 0.9015], ["Nb", 0.9589, 0.9068, 0.5278], ["Nb", 0.3509, 0.3984, 0.5022], ["O", 0.6676, 0.7405, 0.4677], ["O", 0.1969, 0.7396, 0.7583], ["Nb", 0.1042, 0.3974, 0.7681], ["O", 0.1616, 0.6755, 0.8417], ["O", 0.3732, 0.5468, 0.6841], ["O", 0.7052, 0.0634, 0.9651], ["O", 0.2402, 0.9853, 0.5395], ["O", 0.5241, 0.0411, 0.8924], ["O", 0.2328, 0.4748, 0.8789], ["N", 0.6723, 0.7519, 0.8026], ["O", 0.2334, 0.2514, 0.4733], ["Nb", 0.349, 0.906, 0.5009], ["Nb", 0.5485, 0.6057, 0.6865], ["N", 0.4679, 0.8064, 0.5349], ["Nb", 0.4206, 0.3227, 0.7965], ["Nb", 0.3602, 0.769, 0.7584], ["N", 0.8566, 0.9242, 0.7952], ["N", 0.2957, 0.8055, 0.4601], ["O", 0.0028, 0.4307, 0.8111]]}, "structure_after_r2scan": {"lattice_angstrom": [[10.88, 0.0, 0.0], [0.0, 10.88, 0.0], [0.0, 0.0, 32.136]], "sites_fractional": [["Si", 0.9834, 0.9573, 0.4273], ["Si", 0.28, 0.2787, 0.4218], ["Si", 0.0244, 0.523, 0.4256], ["Si", 0.236, 0.7229, 0.4192], ["Si", 0.5234, 0.0271, 0.4266], ["Si", 0.7416, 0.2251, 0.4213], ["Si", 0.506, 0.472, 0.418], ["Si", 0.7541, 0.7704, 0.4231], ["Si", 0.1266, 0.3778, 0.3824], ["Si", 0.375, 0.1227, 0.3832], ["Si", 0.1242, 0.866, 0.3803], ["Si", 0.3865, 0.6192, 0.3809], ["Si", 0.6359, 0.3612, 0.3763], ["Si", 0.8879, 0.1147, 0.3842], ["Si", 0.6205, 0.8817, 0.3813], ["Si", 0.87, 0.6216, 0.3847], ["Si", 0.0022, 0.2489, 0.3403], ["Si", 0.2484, 0.9987, 0.3398], ["Si", 0.9939, 0.7453, 0.3389], ["Si", 0.253, 0.4995, 0.3386], ["Si", 0.4969, 0.2446, 0.3375], ["Si", 0.7529, 0.0018, 0.3393], ["Si", 0.501, 0.7521, 0.3387], ["Si", 0.7527, 0.5005, 0.3384], ["Si", 0.125, 0.125, 0.2962], ["Si", 0.375, 0.375, 0.2962], ["Si", 0.125, 0.625, 0.2962], ["Si", 0.375, 0.875, 0.2962], ["Si", 0.625, 0.125, 0.2962], ["Si", 0.875, 0.375, 0.2962], ["Si", 0.625, 0.625, 0.2962], ["Si", 0.875, 0.875, 0.2962], ["Si", 0.0, 0.0, 0.2539], ["Si", 0.25, 0.25, 0.2539], ["Si", 0.0, 0.5, 0.2539], ["Si", 0.25, 0.75, 0.2539], ["Si", 0.5, 0.0, 0.2539], ["Si", 0.75, 0.25, 0.2539], ["Si", 0.5, 0.5, 0.2539], ["Si", 0.75, 0.75, 0.2539], ["Si", 0.125, 0.375, 0.2116], ["Si", 0.375, 0.125, 0.2116], ["Si", 0.125, 0.875, 0.2116], ["Si", 0.375, 0.625, 0.2116], ["Si", 0.625, 0.375, 0.2116], ["Si", 0.875, 0.125, 0.2116], ["Si", 0.625, 0.875, 0.2116], ["Si", 0.875, 0.625, 0.2116], ["Si", 0.0, 0.25, 0.1693], ["Si", 0.25, 0.0, 0.1693], ["Si", 0.0, 0.75, 0.1693], ["Si", 0.25, 0.5, 0.1693], ["Si", 0.5, 0.25, 0.1693], ["Si", 0.75, 0.0, 0.1693], ["Si", 0.5, 0.75, 0.1693], ["Si", 0.75, 0.5, 0.1693], ["Si", 0.125, 0.125, 0.127], ["Si", 0.375, 0.375, 0.127], ["Si", 0.125, 0.625, 0.127], ["Si", 0.375, 0.875, 0.127], ["Si", 0.625, 0.125, 0.127], ["Si", 0.875, 0.375, 0.127], ["Si", 0.625, 0.625, 0.127], ["Si", 0.875, 0.875, 0.127], ["Si", 0.0001, 0.9991, 0.085], ["Si", 0.2491, 0.2537, 0.0836], ["Si", 0.9961, 0.503, 0.0827], ["Si", 0.2456, 0.7524, 0.0846], ["Si", 0.5006, 0.0027, 0.084], ["Si", 0.7489, 0.2515, 0.0837], ["Si", 0.4955, 0.5028, 0.0852], ["Si", 0.7479, 0.7527, 0.0852], ["Si", 0.1219, 0.3777, 0.0401], ["Si", 0.3838, 0.1323, 0.0402], ["Si", 0.1162, 0.8667, 0.0403], ["Si", 0.3705, 0.6308, 0.043], ["Si", 0.619, 0.3781, 0.0423], ["Si", 0.8784, 0.1255, 0.043], ["Si", 0.6257, 0.8783, 0.0423], ["Si", 0.868, 0.6316, 0.0403], ["Si", 0.0252, 0.2223, 0.0003], ["Si", 0.2153, 0.0349, 0.0116], ["Si", 0.9686, 0.771, 0.9948], ["Si", 0.2644, 0.4921, 0.0001], ["Si", 0.481, 0.2811, 0.9957], ["Si", 0.7729, 0.9833, 0.0019], ["Si", 0.5071, 0.7444, 0.0015], ["Si", 0.7074, 0.5359, 0.0027], ["N", 0.7088, 0.3737, 0.5919], ["O", 0.3154, 0.9204, 0.8498], ["O", 0.4533, 0.4319, 0.843], ["Y", 0.6985, 0.3981, 0.5081], ["Y", 0.0396, 0.7824, 0.7968], ["Nb", 0.7867, 0.8544, 0.8485], ["Nb", 0.7692, 0.0723, 0.6933], ["O", 0.5056, 0.3333, 0.521], ["N", 0.5984, 0.6392, 0.6278], ["O", 0.3664, 0.1119, 0.6708], ["Y", 0.3985, 0.4501, 0.9153], ["Nb", 0.9302, 0.0948, 0.7798], ["N", 0.9904, 0.0337, 0.5619], ["Nb", 0.5771, 0.638, 0.8395], ["N", 0.3903, 0.3819, 0.4374], ["O", 0.6641, 0.9445, 0.6584], ["O", 0.7924, 0.4215, 0.7565], ["Nb", 0.1465, 0.3191, 0.5908], ["Nb", 0.9577, 0.0473, 0.6214], ["N", 0.8073, 0.1252, 0.6272], ["N", 0.3804, 0.9319, 0.7598], ["O", 0.4926, 0.3034, 0.6378], ["N", 0.3413, 0.6414, 0.5993], ["N", 0.3443, 0.1771, 0.808], ["N", 0.471, 0.3126, 0.7325], ["Y", 0.8185, 0.3684, 0.8254], ["O", 0.1254, 0.6659, 0.6557], ["N", 0.7058, 0.7138, 0.6987], ["O", 0.0639, 0.5036, 0.7283], ["O", 0.3764, 0.3918, 0.9855], ["O", 0.4235, 0.8897, 0.6232], ["O", 0.6944, 0.5226, 0.8442], ["Nb", 0.2538, 0.556, 0.6389], ["N", 0.0276, 0.7479, 0.5565], ["Nb", 0.7358, 0.7927, 0.6415], ["Nb", 0.0365, 0.7672, 0.6154], ["N", 0.1318, 0.1252, 0.9832], ["N", 0.6531, 0.2012, 0.6846], ["O", 0.5956, 0.5108, 0.4585], ["O", 0.6728, 0.9552, 0.7322], ["N", 0.2802, 0.4375, 0.7863], ["N", 0.0401, 0.984, 0.4766], ["Nb", 0.6451, 0.2291, 0.6189], ["Nb", 0.3755, 0.2851, 0.6821], ["O", 0.0193, 0.706, 0.9534], ["Nb", 0.0408, 0.2284, 0.6884], ["N", 0.7465, 0.2703, 0.8917], ["O", 0.6577, 0.8264, 0.588], ["O", 0.1118, 0.9884, 0.7911], ["Nb", 0.6358, 0.1433, 0.9179], ["Y", 0.0476, 0.5335, 0.5307], ["Nb", 0.4766, 0.7519, 0.5924], ["O", 0.2341, 0.5396, 0.9528], ["N", 0.6186, 0.5907, 0.5438], ["O", 0.9801, 0.478, 0.4708], ["O", 0.602, 0.6331, 0.9859], ["O", 0.4556, 0.7529, 0.7037], ["N", 0.8968, 0.8684, 0.6351], ["N", 0.9535, 0.071, 0.6945], ["O", 0.7981, 0.9104, 0.5183], ["Y", 0.6232, 0.9691, 0.5358], ["Y", 0.8724, 0.5431, 0.7063], ["O", 0.9279, 0.7614, 0.8574], ["O", 0.0464, 0.2243, 0.7544], ["Nb", 0.299, 0.5566, 0.8305], ["N", 0.5272, 0.2546, 0.9457], ["N", 0.4357, 0.6533, 0.7981], ["O", 0.7503, 0.4768, 0.9579], ["Y", 0.488, 0.9595, 0.6939], ["O", 0.8518, 0.6276, 0.6296], ["Nb", 0.7419, 0.5418, 0.589], ["O", 0.4462, 0.8117, 0.9617], ["Y", 0.1232, 0.1455, 0.5145], ["Y", 0.4533, 0.8565, 0.8978], ["Nb", 0.2839, 0.0115, 0.8034], ["O", 0.1112, 0.4958, 0.6001], ["O", 0.934, 0.4612, 0.8879], ["O", 0.7823, 0.2816, 0.4656], ["O", 0.1334, 0.9077, 0.6229], ["O", 0.8489, 0.522, 0.5445], ["O", 0.8685, 0.8802, 0.9831], ["Nb", 0.7586, 0.8085, 0.7546], ["Y", 0.2763, 0.0388, 0.6065], ["O", 0.2575, 0.2052, 0.5673], ["O", 0.9498, 0.2844, 0.9609], ["O", 0.6317, 0.7741, 0.8756], ["O", 0.209, 0.2942, 0.7072], ["O", 0.6155, 0.2969, 0.7958], ["O", 0.7765, 0.9892, 0.8782], ["Nb", 0.6704, 0.305, 0.7379], ["N", 0.482, 0.0007, 0.4776], ["N", 0.0975, 0.18, 0.6318], ["O", 0.2245, 0.4205, 0.5345], ["O", 0.6573, 0.4617, 0.6949], ["O", 0.6366, 0.1237, 0.4328], ["O", 0.9064, 0.7038, 0.7509], ["O", 0.2722, 0.3752, 0.6357], ["O", 0.9136, 0.1789, 0.826], ["Nb", 0.8445, 0.3694, 0.9254], ["O", 0.1324, 0.6258, 0.4378], ["O", 0.8717, 0.8569, 0.4367], ["O", 0.3928, 0.5637, 0.4973], ["N", 0.7886, 0.1639, 0.7503], ["O", 0.9312, 0.3499, 0.6795], ["O", 0.4327, 0.6365, 0.881], ["O", 0.5848, 0.1176, 0.5806], ["Nb", 0.5442, 0.6562, 0.4983], ["O", 0.0248, 0.3019, 0.5513], ["Y", 0.0837, 0.5976, 0.9023], ["Nb", 0.9642, 0.9036, 0.5248], ["Nb", 0.3624, 0.3913, 0.4998], ["O", 0.671, 0.7401, 0.4653], ["O", 0.2022, 0.7281, 0.757], ["Nb", 0.1149, 0.3913, 0.7655], ["O", 0.1665, 0.6673, 0.8412], ["O", 0.3884, 0.5313, 0.6811], ["O", 0.7091, 0.0591, 0.9631], ["O", 0.2485, 0.9856, 0.5384], ["O", 0.5291, 0.0397, 0.8912], ["O", 0.2378, 0.4658, 0.8776], ["N", 0.6717, 0.7508, 0.7992], ["O", 0.2403, 0.2465, 0.4709], ["Nb", 0.3541, 0.9014, 0.4995], ["Nb", 0.5609, 0.5992, 0.6832], ["N", 0.4724, 0.8035, 0.5338], ["Nb", 0.4293, 0.3187, 0.7945], ["Nb", 0.3652, 0.7569, 0.7552], ["N", 0.8621, 0.9207, 0.7923], ["N", 0.3032, 0.7985, 0.4589], ["O", 0.012, 0.4244, 0.808]]}, "definitions": "The barrier for holes is the channel's valence edge less the insulator's, and that for electrons is the insulator's conduction edge less the channel's. By our own rule, the glass's valence edge passes over one filled level for every 20 anions, which in oxides usually puts it 0.2 to 0.7 eV under the highest, and with nitrogen can put it further. Its conduction edge passes over up to as many empty levels that are spread over fewer than ten atoms.", "notes_on_the_results": {"why_null": "Most of this design's stacks have no gap, so charge can cross their interfaces and pin the line-up. The mean barriers are left null, as are those of each stack with no gap."}, "run_times": ["r²SCAN and HSE06 on the channel's crystal in our DFT code (8 atoms): 26 s on 16 vCPUs (Intel Xeon).", "melt, quench and vibrations of the glass with PET-MAD, 6 runs (96 atoms): 1,464 to 1,773 s each on 4 vCPUs (AMD EPYC, Intel Xeon).", "r²SCAN relaxation of the glass in our DFT code, 6 runs (96 atoms): 224 to 1,170 s each on 16 vCPUs (AMD EPYC, Intel Xeon).", "levels of the glass in our DFT code, once with HSE06 and twice with dielectric-dependent PBE0, 6 runs (96 atoms): 189 to 603 s each on 16 vCPUs (AMD EPYC, Intel Xeon).", "melt and quench of the insulator on the channel with PET-MAD, 10 runs (218 atoms): 532 to 1,165 s each on 16 vCPUs (AMD EPYC, Intel Xeon).", "r²SCAN relaxation of the stack in our DFT code, 10 runs (218 atoms): 126 to 429 s each on 16 vCPUs (AMD EPYC, Intel Xeon)."]}